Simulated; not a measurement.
{"fragment": "CHOH", "formula": "CH2O", "face": "C54-TiSi₂(111)", "about": "Part of a network of reactions for the thermal atomic layer deposition of TiSi2 on itself. The slab was cut from the crystal at rev-vdW-DF2's lattice (a = 4.805, b = 8.267, c = 8.541 Å), and is 6.9 Å thick, with its lowest 42% of atoms held and Si outermost. In rev-vdW-DF2 it had the lowest surface energy of 26 endings of 9 low-index faces that aren't polar, each in its smallest cell, at chemical potentials midway between those of the film's equilibria with its two neighbouring solids. In rev-vdW-DF2's tests of this slab with Cl, CO and an adatom, a finer k-mesh than the energies' moved an energy of adsorption by up to 0.01 eV (1.1%), a wider cell (where the site was the same) by 0.006 eV (0.5%), and more held layers by 0.04 eV (3.5%), where the percentages are of those energies' mean size. The film is taken to be this form of the crystal, though it may grow in another, or be amorphous.", "method": "Plane-wave PAW DFT. rev-vdW-DF2 made the structures and vibrations, from starts that learned potentials proposed, and r²SCAN+rVV10, optB88-vdW and RPBE are single points on those structures. optB88-vdW is close kin to rev-vdW-DF2, so their agreement shows little, and RPBE has no dispersion, so it binds large fragments too weakly. A star marks what is adsorbed. Each fragment is alone in its cell on a clean face, where a film that grows is crowded and rough. Energies are electronic, with no zero-point energy unless they say so. The slab is Ti24Si48, with its lowest 30 atoms held, in a cell of 1.36 nm² by 22.5 Å, with a dipole correction. Its k-mesh is 2×2 shifted for structures and 3×3 for energies, which are extrapolated from a Gaussian smearing of 0.2 eV. Each energy had a search for lower electronic states. rev-vdW-DF2's also tested for a magnet, and the other methods have spin only where it found one. Free molecules and solids were relaxed in rev-vdW-DF2 too, in cells and meshes of their own, and each method has one cutoff for them and the slab. Atoms count as bonded within 1.22 times the sum of their covalent radii plus 0.1 Å, and hollows of different stacking aren't told apart. Wavenumbers are with the slab held still, so by the reduced mass the stretch of a bond to one of its atoms is too low, by up to about half where that atom is much the lighter.", "search": "The learned potential PET-MAD relaxed 40 starts, which were made by docking it at random sites. It then tried 16 changes to the lowest. Another learned potential relaxed 96 more starts. DFT relaxed 5 of the proposed structures.", "known_errors": ["Against 9 binding energies of H, O and small molecules on Ru, Rh and Ir, derived from measurements, the mean absolute error was 0.33 eV (29% of the mean size) in rev-vdW-DF2, 0.49 (43%) in r²SCAN+rVV10, 0.33 (29%) in optB88-vdW and 0.29 (25%) in RPBE. In rev-vdW-DF2, all of them were too strong. RPBE's error is mostly that of NH₃ and two alkanes, which it binds too weakly or not at all. In rev-vdW-DF2, 7 differences between them of over 0.2 eV (0.61 on average) were 25% off, and 100% had the right sign. So rev-vdW-DF2 missed our pass mark (0.2 eV and 25%, with differences under 50% off and 85% right in sign). Trends between faces are barely tested. No measured case had a halogen, a precursor or a large ligand, or was on Mo or a compound.", "A random 75 early fragments were searched again, about three times as hard and from another seed. In rev-vdW-DF2 that found a state over 0.1 eV lower (3% of a mean formation energy) in 6 of them, by at most 0.8 eV. The larger ones among them had had about 50 to 65 starts on PET-MAD, where later ones have 112."], "formation_energy_eV": {"reaction": "CH4(g) + H2O(g) → CHOH* + 2 H2(g)", "rev-vdW-DF2": 1.84, "r²SCAN+rVV10": 2.02, "optB88-vdW": 1.83, "RPBE": 2.57, "range": "0.74 eV, 36% of their mean size (0.19 eV without RPBE)", "signs": "agree"}, "in_rev-vdW-DF2": {"bonded": "C to 1 Si and 1 Ti; O to 1 Ti", "bonds_to_the_slab_Å": {"C1–Si(s)": [1.82], "C1–Ti(s)": [2.25], "O3–Ti(s)": [2.27]}, "own_bonds_Å": {"C1–H2": 1.09, "C1–O3": 1.42, "O3–H4": 0.98}, "bader_charge_e": -1.04, "bader_charges_e": {"C1": -0.6, "H2": 0.07, "O3": -1.07, "H4": 0.56}, "work_function_eV": {"clean": 4.68, "with_it": 4.5}, "d_band_centre_of_the_bonded_atoms_when_clean_eV": 1.13, "largest_move_of_a_slab_atom_Å": 0.53, "wavenumbers_cm-1": "116 223 252 331 510 598 638 986 1115 1251 3069 3508", "poses_and_their_eV_above_it_on_the_structures_mesh": [["C to 1 Si and 1 Ti; O to 1 Ti", 0.0], ["C to 1 Si and 1 Ti", 0.05], ["C to 2 Si; O to 1 Ti", 0.06], ["C to 1 Si and 1 Ti", 0.19]], "structure_Å": "C1 0.00 0.00 1.05; H2 -0.69 0.67 1.57; O3 1.35 0.29 1.40; H4 1.86 -0.54 1.53; Ti(s) 1.06 0.57 -0.84; Si(s) -0.44 -1.52 0.16"}, "run_times": ["a search for a fragment's poses with the learned potential PET-MAD (76 atoms): 245 s on 16 vCPUs (Intel Xeon).", "relaxations with a learned potential, and not DFT (76 atoms): 12 s on one shared H100.", "rev-vdW-DF2 relaxation of a slab, 6 runs (72 to 76 atoms): 25 to 459 s each on 16 vCPUs (AMD EPYC, Intel Xeon).", "rev-vdW-DF2 single point on a slab, with a search for lower electronic states, 3 runs (72 to 76 atoms): 15 to 186 s each on 16 vCPUs (AMD EPYC).", "r²SCAN+rVV10 single point on a slab, with a search for lower electronic states, 2 runs (72 to 76 atoms): 68 to 127 s each on 16 vCPUs (AMD EPYC).", "optB88-vdW single point on a slab, with a search for lower electronic states, 2 runs (72 to 76 atoms): 23 to 35 s each on 16 vCPUs (AMD EPYC).", "RPBE single point on a slab, with a search for lower electronic states, 2 runs (72 to 76 atoms): 28 to 31 s each on 16 vCPUs (AMD EPYC).", "rev-vdW-DF2 force constants of an adsorbate by finite differences in the DFT code (76 atoms): 453 s on 16 vCPUs (AMD EPYC)."]}